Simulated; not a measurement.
{"formula": "KBrO2F2", "space_group": "Cmcm", "property": "effective masses", "method": {"name": "r²SCAN without spin–orbit coupling or phonons, as the bare bands' conductivity masses, averaged over each edge's carriers at 300 K", "program": "The DFT code and BoltzTraP2 26.3.1"}, "notes": ["A carrier's mass is the harmonic mean over directions.", "The distance to the next band is the least at one k-point, among the states within 0.1 eV of the edge.", "Values are capped at 50 mₑ. A heavier mass is only rough, and the interpolation's noise can make it far too light.", "Coordinates of k are in the reciprocal axes of the conventional cell.", "The remaining notes are on the crystal's structure and ground state.", "The gap of a halide in r²SCAN is typically 25 to 35% too narrow, by our tests."], "caution": "Some of these results are doubtful; see the notes after them.", "values": {"electron_mass_mₑ": 6.8, "electron_masses_by_direction_mₑ": {"along a": 2.7, "along c": 23, "along b": "over 50"}, "electron_density_of_states_mass_mₑ": 20, "effective_density_of_conduction_states_at_300_K_per_cm3": 2.3e+21, "conduction_bottom_at": "near k = (0.36, 0, 0)", "distance_to_the_next_conduction_band_eV": 0.0, "hole_mass_mₑ": 5.0, "hole_masses_by_direction_mₑ": {"along c": 1.8, "along b": 28, "along a": "over 50"}, "hole_density_of_states_mass_mₑ": 10, "effective_density_of_valence_states_at_300_K_per_cm3": 8.1e+20, "valence_top_at": "zone-boundary point k = (0, 1, 0)", "distance_to_the_next_valence_band_eV": 0.08}, "structure": {"cell": {"a": 7.33, "b": 8.198, "c": 7.906}, "sites": [["K", "4a", 0, 0, 0], ["Br", "4c", 0, 0.4407, 0.25], ["O", "8f", 0, 0.3266, 0.0836], ["F", "8g", 0.2304, 0.9681, 0.25]], "relaxed_in": "r²SCAN", "starting_structure": "a calculated one from the Open Quantum Materials Database"}, "ground_state": {"method": "r²SCAN", "program": "dft", "energy_above_hull_meV_per_atom": 111, "magnetic_order": "none"}, "notes_on_the_results": {"notes": ["Electrons, whose edge lies at a point near k = (0.36, 0, 0): 2.66 mₑ along a, 23.2 along c and 50 along b, with a harmonic mean of 6.83. Their density-of-states mass, with all bands and valleys, is 20.4 mₑ. At the edge's own wavevector, the next band lies 0.09 eV higher. Among the states within 0.1 eV of the edge, that vertical distance falls to zero.", "Holes, whose edge lies at the zone-boundary point k = (0, 1, 0): 1.77 mₑ along c, 27.7 along b and 270 along a, with a harmonic mean of 4.97. Their density-of-states mass, with all bands and valleys, is 10.1 mₑ. At the edge's own wavevector, the next band lies 0.21 eV lower. Among the states within 0.1 eV of the edge, that vertical distance falls to about 0.08 eV."], "on_the_method": {"known_error": "We have no test on bands as narrow as its electrons' and holes', whose masses depend strongly on the functional, and whose real carriers often hop as small polarons."}}, "run_times": {"this_property": ["r²SCAN single point with band energies, 2 runs (12 atoms, 45 k-points): 7 s (bands at 1 k-point) and 10 s (bands at 50 k-points) on 4 vCPUs (Intel Xeon).", "r²SCAN single point with band energies, 4 runs (12 atoms, 45 k-points): from 9 s (bands at 254 k-points) to 17 s (bands at 320 k-points) on 16 vCPUs (Intel Xeon), summing to 51 s.", "BoltzTraP2, band interpolation and Boltzmann transport (12 atoms, 8 bands, 546 irreducible k-points): 5 s on 4 vCPUs (AMD EPYC).", "Together these used 15 vCPU-minutes."]}}